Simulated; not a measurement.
{"formula": "Ni4B2S6O25", "space_group": "P-3", "property": "refractive index and optical absorption", "method": {"name": "r²SCAN+U by independent particles, moved to HSE06's gap, without excitons, local fields, phonons or spin–orbit coupling", "program": "dft", "known_error": "We have no test on magnets, and in our tests on 54 other crystals with direct gaps over 1.2 eV, it missed the refractive index measured below the gap by 3% on average."}, "notes": ["In a magnet one shift for all transitions is crude, and those within an ion's own shell, which colour many such crystals, are missing.", "The onsets share the error of HSE06's gap. In our tests on 44 magnetic insulators of 3d metals, HSE06 missed the measured gap, mostly an edge of absorption, by 0.7 eV on average, and was usually too wide.", "The remaining notes are on the crystal's structure and ground state.", "In our tests on oxides of divalent Mn or Ni, the gap in r²SCAN with a U was mostly too narrow, by up to 1.8 eV.", "r²SCAN+U can choose the wrong magnetic order, or give one to a crystal that really has none."], "caution": "The crystal's structure or ground state is in some doubt; see the notes after the results.", "structure": {"cell": {"a": 7.945, "c": 7.464}, "sites": [["Ni", "2d", "1/3", "2/3", 0.0503], ["Ni", "2d", "1/3", "2/3", 0.4425], ["B", "2c", 0, 0, 0.1803], ["S", "6g", 0.0432, 0.3545, 0.7477], ["O", "1a", 0, 0, 0], ["O", "6g", 0.0593, 0.8648, 0.262], ["O", "6g", 0.117, 0.599, 0.2471], ["O", "6g", 0.1555, 0.429, 0.5844], ["O", "6g", 0.1593, 0.421, 0.9107]], "relaxed_in": "r²SCAN+U (U = 2.4 eV on Ni)", "starting_structure": "a calculated one from the Open Quantum Materials Database"}, "values": {"refractive_index_at_long_wavelengths": 1.67, "electronic_permittivity": 2.79, "refractive_index_at_589_nm": 1.69, "refractive_index_at_589_nm_by_polarisation": {"across c": 1.68, "along c": 1.71}, "birefringence_at_long_wavelengths": 0.03, "birefringence_at_589_nm": 0.031, "abbe_number": 66, "onset_of_direct_absorption_at_1_per_μm_eV": 5.72, "onset_above_band_gap_eV": 0.18, "onset_of_direct_absorption_at_10_per_μm_eV": 5.98, "direct_absorption_at_589_nm_per_μm": 0, "efficiency_of_an_ideal_solar_cell_0.5_μm_thick_by_direct_absorption_percent": 0.0}, "ground_state": {"method": "r²SCAN+U", "program": "dft", "energy_above_hull_meV_per_atom": 0, "magnetic_order": "ferromagnetic", "kind_of_order_is_decided_in_this_method": false}, "notes_on_the_results": {"notes": ["Every transition is moved up by 1.36 eV, which makes the least direct gap 5.72 eV, as in HSE06. The band gap in HSE06 is 5.54 eV, and without a phonon or the flip of a spin nothing is absorbed between the two.", "The transition across r²SCAN+U's least direct gap, at Γ, is forbidden or nearly so: its Kane energy 2|p|²/m is under 0.01 eV. The first transition at that point whose mean Kane energy is 1 eV or more lies 2.29 eV higher.", "Up to 13 eV, the mean ε₂, smoothed, has peaks of 0.90 at 6.6 eV, 0.44 at 7.7 eV, 0.48 at 8.8 eV and 3.8 at 11.8 eV.", "The remaining notes are on the crystal's structure and ground state.", "The magnetic order is undecided, since the lowest states are too close to rank with confidence."]}, "run_times": {"this_property": ["HSE06 single point with band energies (37 atoms, 18 k-points, bands at 4 k-points, spin-polarised): 1.9 min on 16 vCPUs (AMD EPYC).", "r²SCAN+U single point with independent-particle optics, 2 runs (37 atoms, 150 k-points, spin-polarised): 80 s (1 k-point for the optics, 79 empty bands) and 24 min (115 empty bands) on 16 vCPUs (AMD EPYC).", "Together these used 7.3 vCPU-hours."]}}